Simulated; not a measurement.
{"subject": "A step of wet etching: the Si–Si bond of SiH₂(OH)–SiH₂SiH₃, attacked in water by HO₂⁻, as an oxidant, with 3 further water molecules", "context": "The cluster is a free molecule that stands for one site of silicon, with no lattice to hold it. The etchant is met in the SC-1 clean. Clusters and etchants are crossed systematically, so this needn't be a workable etch, and one step's rate isn't a film's etch rate.", "cluster_smiles": "O[SiH2:1][SiH2:2][SiH3]", "etchant_smiles": "[O-:3][OH:4]", "numbered_atoms": "1 is the centre, 2 leaves it, and 3 or an atom like it attacks, and parts from 4. Protons on N, O, S and halogens are free to move, so the names are of the starting forms.", "total_charge": -1, "method": {"search": "A learned potential (OrbMol-v2), with a correction for the solvent that we fitted to DFT, searched at random for the complexes, intermediates and saddles, with protons passing directly or by way of the other molecules. It kept only paths on which the named etchant breaks the named bond, though a water may bind the centre too, and which leave the cluster's other bonds whole. So an attack by another of the molecules, on another bond or on a capping group may be faster. Most of that search ran on a quicker network that we taught to copy the potential, which then refined the lowest. All structures are closed shells, so no path by way of radicals, or of the solid's own electrons and holes, was searched.", "structures_and_vibrations": "B3LYP-D4 in PySCF, in a C-PCM continuum of water with SMD's radii (but at least 2 Å for metals), then converged the lowest candidates, followed each saddle downhill to both its ends by relaxations in short steps, and gave the vibrations, by differences of its forces. Its basis is def2-SVP on H to F, and def2-TZVP on heavier atoms without the main groups' f functions, with diffuse functions on N, chalcogens and halogens. Every structure, vibration and energy here is from DFT or beyond. ", "energies": "Final energies are single points by PySCF, in the def2-TZVPD basis with density fitting, in SMD's continuum of water at 25 °C, with SMD18's radii for Br and I and at least 2 Å for each metal. Elements past Kr have def2's scalar-relativistic core potentials, and there is no other relativity, no spin–orbit coupling and no counterpoise correction. The second continuum is C-PCM, with 1.2 times the van der Waals radii (1.32 Å for H, and at least 2.4 Å for metals) and no surface tensions. The values in a vacuum are on the same structures. There most ions with two or more negative charges don't bind their last electrons, which only the basis holds in. CCSD(T) is a composite estimate of its basis limit in a vacuum, with ωB97M-V's solvation energy added: Hartree–Fock in quadruple zeta, MP2's correlation extrapolated from triple and quadruple zeta (both by PySCF), and Psi4's DLPNO-CCSD(T) less its local MP2 in triple zeta, with its normal cut-offs, but for a tight one on pairs and looser ones on triples. The bases are jun-cc-pV(n+d)Z for H, B to F and Al to Cl, cc-pwCVnZ for the d block, and aug-cc-pwCVnZ less its highest diffuse shell for the heavier p block, with core potentials from Cu on. The d block's outer cores and the heavier p block's d shells are correlated, and other cores are frozen. On 14 small reactions of ours, the local approximation was 0.014 eV (0.6% of their mean size) from canonical CCSD(T) on average, and at most 0.04 eV (3%), and bound every complex a little too weakly.", "charges_and_bond_orders": "Charges, Wiberg's bond orders (both in intrinsic atomic orbitals) and frontier levels are ωB97M-V's in SMD. Atoms are numbered by their lines in that point's own structure, and angles are in degrees.", "free_energies": "A free energy adds to each method's energy the zero-point and thermal terms of a rigid rotor and harmonic oscillator, with Grimme's free-rotor entropy for soft modes, at 1 mol/L. Each state is the lowest arrangement that was found for it, with no symmetry number or entropy of conformers, so values are for one bond. Changes of conformer and of hydrogen bonds, the moves of protons away from an intermediate's centre or within the reactants' and products' complexes, and a metal's uptake of water are all taken to be fast.", "barriers_and_rates": "The barrier is the largest rise in free energy along the path, from the separate reactants, their complex, or any intermediate that is reached before that rise's top. B3LYP-D4, with estimated thermal terms, judges which minima off the path are so reached. But where such a minimum seemed deep enough to raise the barrier, and its way in lay within about 30 kJ/mol of that top, ωB97M-V at 25 °C settles it for all methods. Every method's barrier is along the path that is lowest by ωB97M-V, which needn't be its own lowest. Rates are Eyring's, with no tunnelling or recrossing. The continuum is that of pure water at 25 °C at every temperature, which is a rough stand-in for a hot or concentrated bath, and its own entropy is counted in the energy. Bringing molecules together costs a gas's entropy here, so a barrier from the separate reactants probably grows too fast with temperature, by roughly 15 kJ/mol in 100 K, and these rates give no reliable activation energy."}, "known_errors": "These calculations missed their check against measurements, in every method. On 31 measured rates of molecules in water, ωB97M-V's barriers are 13 kJ/mol (17%) off on average, which is over a hundredfold in rate. It orders 49 of 53 clearly different pairs of molecules' rates rightly, but its differences are about as far off as the measured ones are large. Against 19 etch rates of Si, Ge and their compounds, each taken as one site's barrier, it's 27 kJ/mol (30%) off, and orders only 16 of 21 clear pairs rightly, so it doesn't predict selectivities. Its 22 activation energies are 30 kJ/mol (51%) too low on average. No molecule tested an oxidation, fluoride's attack on Si, or any bond of Si or Ge but Si–O, and nothing tested HfO₂, ZrO₂, a low-k film or any III–V compound but AlN. For Si–Si and Si–H bonds, ωB97M-V's barriers are 4 kJ/mol (5%) off on average against five etch rates of silicon, in baths with no oxidant. In our oxidations by peroxides, ωB97M-V is on average 14 kJ/mol (about 12% of the barrier) above CCSD(T) at 100 highest saddles whose O–O is over 1.7 Å, by up to 49, but on average level with it at 292 shorter ones. So a barrier with a long O–O is probably too high, and its choice between two mechanisms with unlike O–O lengths is unreliable. The products' complex is the lowest oxidised form that was found, which may lie further steps beyond the last saddle. In our own tests, three new searches in place of the one, with an earlier and less thorough way of following them up, moved 102 barriers by 4 kJ/mol (6%) on average, 13 of them by over 10, and by at most 26. Converging and vibrating the structures again in a triple-zeta basis on every atom moved 21 smaller cases' barriers by 1.2 kJ/mol (1.4%) on average, and by at most 4. The forces leave out the grid's response. Adding it, on a finer grid, moved 34 structures' free energies by 0.3 kJ/mol on average (0.4% of a typical barrier), and by at most 3.", "separate_reactants": {"about": "The zero of every level is the cluster alone at 1 mol/L, and the etchant together with its waters at 1 mol/L, each in the continuum. The etchant's waters are arranged as in a further search, for forms with fewer hydrogen bonds, whose softer vibrations lower the free energy. ", "cluster": {"centre": "Si2", "centre's_charge": 0.89, "centre's_neighbours": [{"atoms": "Si2–Si3", "group": "SiH₂(Si), which leaves", "length_ang": 2.351, "bond_order": 0.96, "charge": 0.15}, {"atoms": "Si2–O1", "group": "OH", "length_ang": 1.669, "bond_order": 0.74, "charge": -0.91, "hydrogen_bonds_accepted": 0, "angle_from_the_leaving_atom": 111}, {"atoms": "Si2–H6", "group": "H", "length_ang": 1.483, "bond_order": 0.93, "charge": -0.15, "angle_from_the_leaving_atom": 112}, {"atoms": "Si2–H7", "group": "H", "length_ang": 1.489, "bond_order": 0.9, "charge": -0.18, "angle_from_the_leaving_atom": 109}], "highest_filled_eV": -9.56, "lowest_empty_eV": 0.748}, "etchant_with_its_waters": {"molecules": "HO₂⁻ + 3 H₂O", "highest_filled_eV": -8.871, "imaginary_modes_counted_as_real_per_cm": ["54i"]}}, "mechanism": "oxidation in several steps", "lowest_path_found": [{"point": "the reactants' complex", "molecules": "Si₃H₇O⁻ + H₂O₂ + 3 H₂O", "free_energy_at_25_C_kJ_per_mol": {"ωB97M-V": 6.1, "PBE0-D3(BJ)": 2.0, "r²SCAN-D4": -2.4, "LC-ωPBE-D3(BJ)": 10.7, "CCSD(T)": 6.7, "ωB97M-V in C-PCM": 0.4}, "energy_without_thermal_terms_by_ωB97M-V_kJ_per_mol": -72.7, "centre": "Si2", "centre's_charge": 0.88, "centre's_neighbours": [{"atoms": "Si2–Si3", "group": "SiH₂(Si), which leaves", "length_ang": 2.36, "bond_order": 0.93, "charge": 0.12}, {"atoms": "Si2–O1", "group": "O", "length_ang": 1.617, "bond_order": 0.89, "charge": -1.03, "hydrogen_bonds_accepted": 3, "angle_from_the_leaving_atom": 111}, {"atoms": "Si2–H11", "group": "H", "length_ang": 1.498, "bond_order": 0.89, "charge": -0.19, "angle_from_the_leaving_atom": 109}, {"atoms": "Si2–H12", "group": "H", "length_ang": 1.499, "bond_order": 0.88, "charge": -0.2, "angle_from_the_leaving_atom": 106}]}, {"point": "saddle 1", "what": "Between the two ends of its descents, Si2–O5 forms.", "unstable_mode_per_cm": "61i", "that_mode_mostly_changes": ["Si2–O5"], "free_energy_at_25_C_kJ_per_mol": {"ωB97M-V": 29.9, "PBE0-D3(BJ)": 33.9, "r²SCAN-D4": 27.5, "LC-ωPBE-D3(BJ)": 38.6, "CCSD(T)": 34.7, "ωB97M-V in C-PCM": 24.3}, "energy_without_thermal_terms_by_ωB97M-V_kJ_per_mol": -47.0, "centre": "Si2", "centre's_charge": 0.89, "centre's_neighbours": [{"atoms": "Si2–Si3", "group": "SiH₂(Si), which leaves", "length_ang": 2.343, "bond_order": 0.94, "charge": 0.15}, {"atoms": "Si2–O1", "group": "OH", "length_ang": 1.674, "bond_order": 0.74, "charge": -0.92, "hydrogen_bonds_accepted": 0, "angle_from_the_leaving_atom": 117}, {"atoms": "Si2–O5", "group": "O(O)", "length_ang": 2.429, "bond_order": 0.14, "charge": -0.54, "hydrogen_bonds_accepted": 2, "angle_from_the_leaving_atom": 77}, {"atoms": "Si2–H11", "group": "H", "length_ang": 1.506, "bond_order": 0.86, "charge": -0.22, "angle_from_the_leaving_atom": 106}, {"atoms": "Si2–H12", "group": "H", "length_ang": 1.487, "bond_order": 0.88, "charge": -0.2, "angle_from_the_leaving_atom": 113}]}, {"point": "intermediate 1", "what": "an adduct", "molecules": "Si₃H₉O₃⁻ + 3 H₂O", "free_energy_at_25_C_kJ_per_mol": {"ωB97M-V": 7.6, "PBE0-D3(BJ)": 13.9, "r²SCAN-D4": 9.2, "LC-ωPBE-D3(BJ)": 14.9, "CCSD(T)": 13.8, "ωB97M-V in C-PCM": 1.1}, "energy_without_thermal_terms_by_ωB97M-V_kJ_per_mol": -69.7, "centre": "Si2", "centre's_charge": 0.89, "centre's_neighbours": [{"atoms": "Si2–Si3", "group": "SiH₂(Si), which leaves", "length_ang": 2.37, "bond_order": 0.91, "charge": 0.11}, {"atoms": "Si2–O1", "group": "OH", "length_ang": 1.803, "bond_order": 0.51, "charge": -0.92, "hydrogen_bonds_accepted": 1, "angle_from_the_leaving_atom": 94}, {"atoms": "Si2–O5", "group": "O(O)", "length_ang": 1.886, "bond_order": 0.44, "charge": -0.55, "hydrogen_bonds_accepted": 1, "angle_from_the_leaving_atom": 93}, {"atoms": "Si2–H11", "group": "H", "length_ang": 1.494, "bond_order": 0.87, "charge": -0.2, "angle_from_the_leaving_atom": 124}, {"atoms": "Si2–H12", "group": "H", "length_ang": 1.497, "bond_order": 0.88, "charge": -0.21, "angle_from_the_leaving_atom": 113}]}, {"point": "saddle 2", "what": "Between the two ends of its descents, Si3–O6 forms, Si2–Si3 breaks, O5–O6 breaks and H10 moves from O1 to O5.", "unstable_mode_per_cm": "341i", "that_mode_mostly_changes": ["O5–O6", "Si3–O6"], "free_energy_at_25_C_kJ_per_mol": {"ωB97M-V": 27.4, "PBE0-D3(BJ)": 21.4, "r²SCAN-D4": -6.2, "LC-ωPBE-D3(BJ)": 55.1, "CCSD(T)": 22.1, "ωB97M-V in C-PCM": 17.9}, "energy_without_thermal_terms_by_ωB97M-V_kJ_per_mol": -48.3, "centre": "Si2", "centre's_charge": 1.05, "centre's_neighbours": [{"atoms": "Si2–Si3", "group": "SiH₂(Si), which leaves", "length_ang": 2.513, "bond_order": 0.66, "charge": 0.08}, {"atoms": "Si2–O1", "group": "OH", "length_ang": 1.735, "bond_order": 0.58, "charge": -0.91, "hydrogen_bonds_accepted": 1, "angle_from_the_leaving_atom": 166}, {"atoms": "Si2–O6", "group": "O(O)", "length_ang": 1.738, "bond_order": 0.61, "charge": -0.57, "hydrogen_bonds_accepted": 1, "angle_from_the_leaving_atom": 74}, {"atoms": "Si2–H11", "group": "H", "length_ang": 1.503, "bond_order": 0.83, "charge": -0.24, "angle_from_the_leaving_atom": 88}, {"atoms": "Si2–H12", "group": "H", "length_ang": 1.494, "bond_order": 0.85, "charge": -0.22, "angle_from_the_leaving_atom": 92}], "other_changing_bonds": [{"atoms": "Si3–O6", "length_ang": 2.629, "bond_order": 0.13}, {"atoms": "O5–O6", "length_ang": 1.601, "bond_order": 0.84}]}, {"point": "the products' complex", "molecules": "Si₃H₇O₂⁻ + 4 H₂O", "free_energy_at_25_C_kJ_per_mol": {"ωB97M-V": -523.0, "PBE0-D3(BJ)": -498.5, "r²SCAN-D4": -514.5, "LC-ωPBE-D3(BJ)": -509.1, "CCSD(T)": -530.1, "ωB97M-V in C-PCM": -526.4}, "energy_without_thermal_terms_by_ωB97M-V_kJ_per_mol": -599.5, "centre": "Si2", "centre's_charge": 1.35, "centre's_neighbours": [{"atoms": "Si2–Si3", "group": "SiH₂(O)(Si), which leaves", "length_ang": 3.133, "bond_order": 0, "charge": 0.86}, {"atoms": "Si2–O1", "group": "O", "length_ang": 1.597, "bond_order": 0.93, "charge": -1.04, "hydrogen_bonds_accepted": 3}, {"atoms": "Si2–O5", "group": "O(Si)", "length_ang": 1.664, "bond_order": 0.68, "charge": -1.02, "hydrogen_bonds_accepted": 0}, {"atoms": "Si2–H11", "group": "H", "length_ang": 1.49, "bond_order": 0.85, "charge": -0.23}, {"atoms": "Si2–H12", "group": "H", "length_ang": 1.492, "bond_order": 0.84, "charge": -0.24}]}], "barrier": {"at_25_C_kJ_per_mol": {"ωB97M-V": 29.9, "PBE0-D3(BJ)": 33.9, "r²SCAN-D4": 30.0, "LC-ωPBE-D3(BJ)": 55.1, "CCSD(T)": 34.7, "ωB97M-V in C-PCM": 24.3}, "range_over_the_methods_kJ_per_mol": 30.8, "that_range_as_percent_of_ωB97M-V's_barrier": 103, "by_ωB97M-V_it_runs": "from the separate reactants to saddle 1", "its_parts_by_ωB97M-V_kJ_per_mol": {"energy_in_a_vacuum": -119.7, "the_continuum": 72.7, "zero_point_energy": 16.5, "thermal_enthalpy": -5.7, "minus_T_times_entropy": 66.1}, "the_same_rise_by_the_structures'_B3LYP-D4_kJ_per_mol": 41.5}, "rates": [{"celsius": 25, "barrier_by_ωB97M-V_kJ_per_mol": 29.9, "log10_of_the_rate_per_second_with_1_mol_per_L_of_etchant": {"ωB97M-V": 7.6, "PBE0-D3(BJ)": 6.9, "r²SCAN-D4": 7.5, "LC-ωPBE-D3(BJ)": 3.1, "CCSD(T)": 6.7, "ωB97M-V in C-PCM": 8.5}, "log10_of_the_dilute_rate_constant_from_the_separate_reactants_by_ωB97M-V_L_per_mol_s": 7.6}, {"celsius": 80, "barrier_by_ωB97M-V_kJ_per_mol": 41.6, "log10_of_the_rate_per_second_with_1_mol_per_L_of_etchant": {"ωB97M-V": 6.7, "PBE0-D3(BJ)": 6.1, "r²SCAN-D4": 7.1, "LC-ωPBE-D3(BJ)": 3.0, "CCSD(T)": 6.0, "ωB97M-V in C-PCM": 7.5}}], "net_reaction": {"about": "That bond's reaction with the neutral reagent, between separate molecules in the continuum with no explicit water, each at 1 mol/L but for water, which is pure. The path's own products may differ from these, as by taking up water. Against eight measured equilibria, ωB97M-V's net reactions are 28 kJ/mol (109%) too favourable for the four in which HF replaces a borate's OH, and 6 (47%) off on average for the rest.", "smiles": "OO + O[SiH2][SiH2][SiH3] >> O + O[SiH2]O[SiH2][SiH3]", "free_energy_at_25_C_kJ_per_mol": {"ωB97M-V": -523.4, "PBE0-D3(BJ)": -496.2, "r²SCAN-D4": -510.6, "LC-ωPBE-D3(BJ)": -511.6, "CCSD(T)": -532.3, "ωB97M-V in C-PCM": -525.7}, "energy_without_thermal_terms_by_ωB97M-V_kJ_per_mol": -541.1}, "other_saddles_or_held_points": {"about": "These are the structures' own B3LYP-D4 energies, with no thermal terms, above the reactants' complex. None is on the paths above.", "list": [{"between": ["the reactants' complex", "an intermediate with the bond whole"], "is_a_saddle": true, "energy_kJ_per_mol": 39.8, "changing_bonds_ang": ["Si–O 2.20"]}, {"between": ["intermediate 1", "an intermediate with the bond whole"], "is_a_saddle": true, "energy_kJ_per_mol": 55.6, "changing_bonds_ang": ["Si–O 2.96", "Si–O 2.21"]}]}, "starts_in_the_search": 8830, "series": ["SiH₂(OH) bound to a larger piece of Si or SiGe, in which what changes is the group that leaves", "SiH₂(OH)–SiH₂SiH₃ with each etchant"], "structures_ang": {"the separate cluster": ["O -0.859 -1.556 -1.752", "Si -1.273 -1.316 -0.153", "Si 0.473 -0.283 1.036", "Si 1.061 1.743 0.005", "H -0.569 -0.792 -2.273", "H -1.575 -2.674 0.361", "H -2.504 -0.485 -0.049", "H 0.031 -0.023 2.435", "H 1.660 -1.181 1.081", "H -0.101 2.670 0.006", "H 1.463 1.496 -1.406", "H 2.194 2.401 0.709"], "the reactants' complex": ["O -0.660 -0.112 -0.731", "Si -0.186 -1.491 -1.430", "Si 1.413 -2.602 -0.097", "Si 3.048 -1.062 0.588", "O 0.822 2.006 -0.607", "O -0.129 3.061 -0.882", "O -0.713 0.196 1.912", "O -1.945 2.582 1.100", "O -3.070 0.947 -0.851", "H -2.514 2.096 0.456", "H -1.332 -2.422 -1.689", "H 0.458 -1.269 -2.765", "H 0.803 -3.198 1.128", "H 2.081 -3.713 -0.837", "H 4.168 -1.708 1.326", "H 2.444 -0.039 1.485", "H 3.624 -0.356 -0.588", "H 0.265 1.158 -0.710", "H -0.662 0.014 0.928", "H 0.208 0.304 2.191", "H -1.480 1.845 1.559", "H -0.763 2.992 -0.116", "H -3.702 0.291 -0.524", "H -2.178 0.479 -0.848"], "saddle 1": ["O -2.836 0.736 0.690", "Si -1.629 -0.025 1.566", "Si -0.977 -2.154 0.836", "Si 1.276 -2.538 1.369", "O -0.413 0.450 -0.482", "O -1.346 0.471 -1.606", "O 1.820 -0.043 -1.789", "O 2.269 2.732 -1.898", "O 0.034 3.040 -0.220", "H -2.595 0.822 -0.256", "H -2.379 -0.250 2.853", "H -0.482 0.811 2.007", "H -1.753 -3.254 1.487", "H -1.177 -2.323 -0.632", "H 1.444 -2.559 2.849", "H 2.158 -1.468 0.833", "H 1.766 -3.841 0.842", "H -1.427 -0.470 -1.844", "H 0.984 0.096 -1.243", "H 2.434 -0.496 -1.193", "H 1.502 2.971 -1.331", "H 2.221 1.750 -1.921", "H -0.173 2.056 -0.296", "H -0.724 3.489 -0.623"], "intermediate 1": ["O -2.284 0.276 -0.018", "Si -0.917 -0.770 0.518", "Si 0.565 0.022 -1.152", "Si 0.094 -1.116 -3.152", "O 0.441 -1.748 1.388", "O 1.117 -2.665 0.486", "O -1.594 2.780 0.682", "O 1.008 2.665 1.789", "O 2.170 0.125 2.289", "H -2.579 0.144 -0.932", "H -1.038 -0.175 1.883", "H -1.594 -2.054 0.151", "H 2.022 -0.131 -0.880", "H 0.340 1.469 -1.445", "H 0.834 -0.592 -4.336", "H -1.360 -1.020 -3.467", "H 0.422 -2.564 -3.031", "H 0.512 -3.428 0.464", "H -2.215 3.050 1.374", "H -1.908 1.879 0.393", "H 1.317 1.743 1.926", "H 0.104 2.605 1.410", "H 1.591 -0.607 1.944", "H 2.952 0.112 1.717"], "saddle 2": ["O 2.004 -1.231 -0.153", "Si 0.338 -1.148 0.321", "Si -1.999 -0.443 0.917", "Si -3.330 -2.292 0.319", "O 1.986 0.771 1.618", "O 0.497 0.315 1.245", "O 2.383 2.516 -0.543", "O -0.286 2.803 0.207", "O 2.548 0.354 -2.289", "H 2.572 -0.780 0.500", "H -0.140 -1.370 -1.086", "H 0.221 -2.398 1.130", "H -2.363 -0.143 2.340", "H -2.561 0.706 0.133", "H -4.800 -2.057 0.424", "H -3.067 -2.711 -1.089", "H -3.025 -3.472 1.179", "H 1.811 0.287 -2.915", "H 2.420 1.821 -1.242", "H 1.434 2.759 -0.476", "H -0.141 1.907 0.586", "H 2.163 1.412 0.884", "H -0.998 2.687 -0.440", "H 2.333 -0.294 -1.567"], "the products' complex": ["O -0.598 -1.053 0.167", "Si -1.528 -0.797 1.441", "Si -0.172 1.880 2.343", "Si 0.130 2.641 0.136", "O -0.956 0.433 2.405", "O 1.763 -0.870 -2.610", "O -0.162 -3.450 -0.964", "O -0.978 -0.267 -2.308", "O 2.043 -0.979 0.203", "H -0.896 -0.512 -1.335", "H -1.608 -1.973 2.352", "H -2.915 -0.410 1.052", "H -0.971 2.878 3.103", "H 1.147 1.750 3.019", "H 0.489 4.085 0.157", "H -1.125 2.483 -0.648", "H 1.214 1.902 -0.561", "H 1.978 -0.906 -1.652", "H 0.486 -3.233 -1.650", "H -0.347 -2.576 -0.520", "H 0.811 -0.622 -2.614", "H -1.170 0.682 -2.315", "H 2.326 -0.115 0.536", "H 1.041 -0.970 0.263"]}, "run_times": ["search by a learned potential (OrbMol-v2) plus a model of solvation (24 atoms): 864 s on 32 vCPUs (Intel Xeon).", "convergence of saddles, with the descents to their ends, by B3LYP-D4 in C-PCM water, in PySCF, 4 runs (24 atoms): 232 to 666 s each on 8 vCPUs (AMD EPYC).", "relaxation of the lowest candidates by B3LYP-D4 in C-PCM water, in PySCF, 3 runs (24 atoms): 276 to 295 s each on 8 vCPUs (AMD EPYC).", "vibrations by B3LYP-D4 in C-PCM water, in PySCF, 5 runs (24 atoms): 406 to 689 s each on 16 vCPUs (AMD EPYC, Intel Xeon).", "def2-TZVPD single points in PySCF, in four functionals in SMD water, and in ωB97M-V also in C-PCM and a vacuum, 12 runs (3 to 24 atoms): 18 to 647 s each on 4 vCPUs (AMD EPYC, Intel Xeon).", "search by a learned potential (OrbMol-v2) plus a model of solvation, 3 runs (12 to 13 atoms): 78 to 329 s each on 16 vCPUs (AMD EPYC).", "relaxation of the lowest candidates by B3LYP-D4 in C-PCM water, in PySCF, 5 runs (3 to 13 atoms): 17 to 139 s each on 4 vCPUs (AMD EPYC).", "vibrations by B3LYP-D4 in C-PCM water, in PySCF, 5 runs (3 to 13 atoms): 7 to 263 s each on 4 vCPUs (AMD EPYC).", "search by a learned potential (OrbMol-v2) plus a model of solvation, 2 runs (3 to 4 atoms): 10 to 60 s each on 4 vCPUs (AMD EPYC)."]}